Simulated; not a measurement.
{"formula": "RuSbO4", "space_group": "I4_1md", "property": "magnetic ground state among collinear orders", "method": {"name": "r²SCAN", "program": "dft", "known_error": "On insulators without a U in our tests, it told rightly whether a magnet has a net moment or is an antiferromagnet in 124 of 135, missed measured ordered moments by 0.4 μB on average, and gave an order to 9 of 22 that really have none. Its competing phases and elements may have used one too. Put on one zero, their energies agreed within 0.13 meV per atom in nine of ten, but about one magnetic run in fifty ended in another state."}, "notes": ["The moments are spins alone, and a site's is that within a sphere whose radius is about 0.4 of its atom's shortest bond. That holds only a third to three quarters of a 4d or 5d ion's spin.", "A label such as O2 counts that element's sites, in the structure's order.", "The values with spin–orbit coupling rest on a further run, with no atom moved and the spins started along c. All the others leave it out.", "The magnetic orders were compared without spin–orbit coupling, which is strong on Ru, and can change which is lowest."], "caution": "Some of these results are doubtful; see the notes after them.", "structure": {"cell": {"a": 6.551, "c": 6.303}, "sites": [["Ru", "4a", 0, 0, 0], ["Sb", "4a", 0, 0, 0.4913], ["O", "8b", 0, 0.1923, 0.7377], ["O", "8b", 0, 0.1953, 0.248]], "relaxed_in": "r²SCAN", "starting_structure": "a calculated one from the Alexandria database"}, "values": {"magnetic_order": "antiferromagnetic", "kind_of_order_is_decided_in_this_method": true, "net_moment_μB_per_formula_unit": 0.0, "site_moments_μB": {"Ru": [0.56, -0.56], "O2": [0.05, -0.05]}, "with_spin_orbit": {"sizes_of_spin_moments_μB": {"Ru": 0.56}}, "without_it_on_the_same_k_points": {"sizes_of_spin_moments_μB": {"Ru": 0.56}}, "list_of_orders": [{"order": "the ground state's order (spins opposed in all of the Ru–Ru pairs at 3.64 Å and none at 5.60 Å)", "energy_meV_per_magnetic_atom": -12.3}, {"order": "spins opposed in 3/4 of the Ru–Ru pairs at 3.64 Å and half at 5.60 Å", "energy_meV_per_magnetic_atom": -10.5}, {"order": "spins opposed in half of the Ru–Ru pairs at 3.64 Å and half at 5.60 Å", "energy_meV_per_magnetic_atom": -7.2}, {"order": "spins opposed in half of the Ru–Ru pairs at 3.64 Å and all at 5.60 Å", "energy_meV_per_magnetic_atom": -6.7}, {"order": "parallel spins", "energy_meV_per_magnetic_atom": 0}]}, "ground_state": {"method": "r²SCAN", "program": "dft", "energy_above_hull_meV_per_atom": 0}, "notes_on_the_results": {"notes": ["By their coarse meshes of k-points, the list's energies can be several meV off.", "Spins are opposed in all of the Ru–Ru pairs at 3.63 Å. The spins form alternating (110) layers, 2.3 Å apart.", "This is the lowest state found from seven collinear starts. The list's distances and energies, per Ru, are from rougher runs with fewer k-points, on the structure relaxed from parallel spins. With the two compared states relaxed and with the full k-points, this state lies 12.5 meV per Ru below parallel spins. The list leaves out further states, from −4.7 up. In the list, the state at 0 is a metal.", "Without a U, the gap in r²SCAN of a compound with moments on an open d shell can be several times too narrow."]}}